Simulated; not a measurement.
{"material": "amorphous SiO₂/largely crystalline HfO₂ with an oxide layer of 50% V and 50% Zr", "family": "dipole layers between amorphous silica and largely crystalline hafnia", "design": {"dopant": "V", "codopant": "Zr", "share": 50}, "added_cations_1e14_per_cm2": {"V": 3.63, "Zr": 3.63}, "method": "Learned potentials made this structure. NEP89 quenched the two films, and PET-MAD relaxed them, and then, with every mass set to 25 u, melted the middle of the stack at 5000 K, held it at 3200 K for 4.5 ps, cooled it to 1400 K in 9 ps and then to 100 K, and relaxed it. r²SCAN at 500 eV (PAW, Γ point, dipole correction) then relaxed it for up to 12 steps, towards 0.12 eV/Å. Atoms tagged 0 stayed where the potentials put them, and those tagged 2 moved as one body. The undoped stacks' and crystalline oxides' values were calculated beforehand in the DFT code, with the same PAW files. A threshold shift is the vacuum step of a blank, which is the same stack with a layer of HfO₂, less this stack's.", "check_against_measurements": "This method missed its check: for six elements, differences between mean shifts were 0.32 V off, where 0.25 was allowed and predicting no change gives 0.44. That supports a large change's direction, and not its size. The other quantities are unchecked. No measured shift was compared for V. No measured shift was compared for Zr.", "limits": "There is no silicon channel, gate metal or fixed charge, and the layer was put at the interface by hand. The potentials have no explicit long-range electrostatics. PET-MAD's energies favour large dipoles more than r²SCAN's do, so it probably exaggerates differences between layers. The slab's free faces can set its gap. The melt's height is fixed by an assumed volume for each oxide, which the added thickness mostly repeats.", "note": "This is one small glass. Its step scatters from glass to glass by 0.6 to 1.2 V, depending on the layer, so only the mean of many is a prediction. A state's shares are as the DFT code divides it among the atoms, and another division would give other shares.", "zero_of_the_shifts": "The blank only adds HfO₂ to HfO₂, which should shift nothing, yet its vacuum step lies 0.26 ± 0.05 V from that of the stack with no layer, for an unknown cause. So the zero of these shifts is unsure by about that much, and those from the blank were mostly more negative than the measured ones. This layer's mean shift is negative from the blank and positive from the stack with no layer, so the calculation doesn't show which way it moves a threshold.", "threshold_shift_of_all_cells_V": {"mean": -0.211, "standard_error": 0.069, "cells": 127, "mean_from_the_stack_with_no_layer": 0.052}, "r2SCAN": {"vacuum_step_hafnia_less_silica_eV": -1.42, "slab_gap_eV": 2.006, "highest_filled_state_shares": {"O": 0.95, "Si": 0.0, "Hf": 0.04, "Zr": 0.0, "V": 0.0}, "lowest_empty_state_shares": {"O": 0.24, "Si": 0.0, "Hf": 0.03, "Zr": 0.01, "V": 0.72}, "threshold_shift_V": 0.006, "largest_force_left_eV_per_angstrom": 0.089, "dopants": {"V": {"effective_coordination_number": 4.32, "oxygen_bond_angstrom": 1.776, "share_of_its_oxygens_on_Si": 0.06, "share_of_its_oxygens_on_Hf": 0.61}, "Zr": {"effective_coordination_number": 5.22, "oxygen_bond_angstrom": 2.071, "share_of_its_oxygens_on_Si": 0.16, "share_of_its_oxygens_on_Hf": 0.58}}, "Si_O_Si_bridges": 46, "oxygens_on_one_Si": 4, "O_O_bonds": 0}, "structure_from_the_learned_potentials": {"cell_angstrom": [10.5, 10.5, 29.0], "elements": "O O O O O Si Si O Si Si Si O Si Si O O O Si O Si Si O O Si Si Si O O O O O Si O O O O O O O O Si O O O Si O O O O O O O O Si O O O Si Si O Si Si Si O Si O Si O O O O O Hf O O O Hf O Hf O O O O O O O Hf O O O Hf Hf O O O O Hf O O O O O O Hf Hf O Hf O Hf O O Hf O O Hf Hf O O Hf O Hf O Hf O Hf O Hf O O Hf O Hf O O Hf O O O O O O O Hf Hf O Zr O V O V O O O O O V O Zr O Zr Zr O O O O O O O O V", "tags": "10101100000011110010110100110001001100111010000101011100101101001011011021122222121211221221222121211111111222211122211221121112221212122121121111111111111111111111111111", "positions_angstrom": [[9.971, 7.433, 10.583], [6.463, 9.793, 5.093], [8.424, 5.978, 12.072], [7.145, 3.904, 5.474], [5.821, 5.382, 12.276], [9.318, 0.797, 8.85], [5.062, 9.721, 5.931], [4.737, 3.018, 6.017], [2.286, 0.317, 6.01], [1.471, 7.931, 7.279], [6.609, 5.971, 8.366], [3.157, 4.156, 7.747], [2.192, 5.669, 11.644], [9.757, 5.914, 11.153], [1.237, 8.113, 8.843], [3.202, 4.692, 12.439], [5.326, 6.929, 7.991], [5.747, 4.28, 6.208], [2.537, 7.163, 12.139], [3.699, 2.698, 7.206], [0.314, 8.704, 10.015], [4.912, 3.305, 11.035], [3.79, 0.089, 5.374], [4.758, 4.193, 12.426], [8.681, 3.822, 6.042], [6.807, 9.943, 8.36], [9.866, 9.958, 9.609], [4.158, 8.671, 10.806], [4.597, 8.189, 5.821], [6.177, 4.528, 7.759], [0.676, 4.201, 8.386], [4.032, 2.263, 10.098], [8.748, 3.639, 7.661], [8.982, 10.395, 5.154], [0.603, 5.428, 11.936], [6.829, 5.917, 9.933], [1.889, 9.407, 6.722], [8.011, 6.479, 7.645], [9.752, 2.191, 9.577], [7.689, 0.759, 8.784], [2.161, 4.221, 9.026], [4.516, 2.015, 8.426], [5.137, 3.715, 13.952], [9.978, 0.842, 7.37], [9.97, 1.032, 5.754], [5.452, 10.163, 7.47], [8.366, 7.775, 5.331], [2.524, 2.882, 9.899], [2.732, 6.909, 7.027], [1.417, 9.258, 11.055], [0.962, 0.732, 5.146], [10.111, 1.372, 14.15], [3.92, 1.021, 11.192], [2.79, 8.685, 11.685], [9.45, 2.54, 5.395], [2.49, 1.681, 6.884], [6.521, 7.736, 11.802], [7.912, 9.303, 5.672], [5.723, 8.975, 11.158], [6.447, 9.23, 9.736], [9.066, 6.73, 6.386], [6.926, 6.225, 11.51], [4.341, 6.862, 6.682], [4.889, 5.607, 5.777], [3.57, 0.736, 12.81], [9.337, 5.275, 5.704], [9.738, 3.69, 8.936], [5.894, 10.03, 12.363], [0.046, 7.358, 6.716], [2.39, 5.486, 10.022], [9.371, 4.801, 10.038], [7.828, 9.237, 7.306], [9.55, 9.394, 22.367], [5.296, 5.756, 16.734], [9.295, 3.909, 13.832], [0.163, 0.644, 22.088], [6.882, 7.643, 23.458], [5.73, 2.394, 23.897], [4.291, 2.392, 22.378], [2.922, 9.385, 23.84], [9.71, 9.272, 16.557], [0.478, 5.894, 23.903], [7.763, 2.935, 15.484], [5.731, 5.897, 23.897], [4.048, 9.388, 20.18], [9.218, 2.42, 20.215], [6.883, 4.144, 23.463], [2.921, 5.888, 23.851], [1.27, 7.563, 18.28], [0.164, 4.142, 22.091], [9.548, 2.394, 22.37], [2.721, 7.589, 19.795], [2.885, 0.642, 21.892], [5.411, 4.142, 22.082], [2.922, 2.384, 23.856], [1.101, 4.12, 18.318], [9.549, 5.894, 22.366], [4.206, 2.608, 20.227], [0.479, 2.391, 23.907], [7.78, 0.602, 14.724], [1.513, 9.312, 20.052], [4.291, 7.374, 18.401], [1.157, 3.662, 14.847], [0.066, 9.188, 18.581], [0.059, 5.873, 18.605], [3.382, 9.993, 17.819], [8.296, 7.402, 16.38], [5.412, 7.64, 22.072], [4.294, 5.89, 22.377], [2.888, 7.63, 21.892], [8.17, 2.397, 23.835], [7.785, 7.649, 19.755], [5.147, 2.474, 16.575], [1.49, 5.881, 20.108], [1.631, 7.639, 23.477], [1.629, 4.139, 23.483], [8.139, 4.144, 21.878], [6.894, 7.992, 17.737], [0.005, 2.409, 18.643], [8.138, 0.648, 21.878], [6.879, 0.644, 23.461], [9.184, 5.832, 20.227], [2.6, 0.499, 19.619], [8.17, 9.394, 23.828], [2.566, 4.132, 19.835], [9.069, 4.181, 18.162], [5.251, 9.211, 18.29], [2.886, 4.131, 21.899], [0.48, 9.391, 23.904], [4.295, 9.39, 22.369], [6.688, 2.444, 20.072], [1.631, 0.64, 23.479], [7.401, 8.317, 14.883], [0.166, 7.644, 22.083], [7.78, 4.164, 19.734], [5.731, 9.394, 23.891], [8.171, 5.898, 23.83], [1.564, 2.306, 20.037], [8.141, 7.642, 21.876], [9.228, 9.422, 20.137], [9.217, 7.514, 18.366], [5.409, 0.644, 22.076], [7.639, 0.667, 19.83], [3.927, 0.856, 16.328], [10.124, 6.087, 16.486], [6.299, 9.876, 14.352], [3.056, 9.689, 12.929], [5.169, 2.446, 18.689], [2.336, 1.815, 13.086], [8.508, 2.405, 13.817], [2.051, 1.136, 15.632], [4.507, 0.832, 14.171], [6.608, 5.952, 19.544], [10.182, 2.387, 16.575], [0.84, 0.553, 18.323], [5.031, 5.672, 18.403], [8.645, 0.868, 18.107], [9.194, 0.642, 16.171], [7.721, 5.481, 15.846], [9.496, 4.297, 15.888], [6.054, 4.051, 15.707], [5.37, 9.876, 16.222], [6.666, 9.342, 19.885], [5.821, 0.795, 18.561], [7.68, 2.308, 12.477], [4.011, 5.831, 20.279], [3.829, 4.453, 18.258], [6.239, 3.913, 18.247], [3.503, 1.843, 18.152], [1.256, 2.079, 14.454]]}, "structure_after_r2SCAN": {"cell_angstrom": [10.5, 10.5, 29.0], "elements": "O O O O O Si Si O Si Si Si O Si Si O O O Si O Si Si O O Si Si Si O O O O O Si O O O O O O O O Si O O O Si O O O O O O O O Si O O O Si Si O Si Si Si O Si O Si O O O O O Hf O O O Hf O Hf O O O O O O O Hf O O O Hf Hf O O O O Hf O O O O O O Hf Hf O Hf O Hf O O Hf O O Hf Hf O O Hf O Hf O Hf O Hf O Hf O O Hf O Hf O O Hf O O O O O O O Hf Hf O Zr O V O V O O O O O V O Zr O Zr Zr O O O O O O O O V", "tags": "10101100000011110010110100110001001100111010000101011100101101001011011021122222121211221221222121211111111222211122211221121112221212122121121111111111111111111111111111", "positions_angstrom": [[9.878, 7.43, 10.481], [6.463, 9.793, 5.093], [8.362, 6.086, 12.044], [7.145, 3.904, 5.474], [5.856, 5.214, 12.292], [9.297, 0.809, 8.842], [5.062, 9.721, 5.931], [4.737, 3.018, 6.017], [2.286, 0.317, 6.01], [1.471, 7.931, 7.279], [6.609, 5.971, 8.366], [3.157, 4.156, 7.747], [2.141, 5.664, 11.595], [9.685, 5.94, 11.112], [1.232, 8.129, 8.841], [3.146, 4.671, 12.36], [5.326, 6.929, 7.991], [5.747, 4.28, 6.208], [2.545, 7.137, 12.085], [3.699, 2.698, 7.206], [0.248, 8.697, 9.973], [4.849, 3.266, 10.947], [3.79, 0.089, 5.374], [4.679, 4.117, 12.336], [8.681, 3.822, 6.042], [6.807, 9.943, 8.36], [9.822, 9.959, 9.583], [4.015, 8.631, 10.548], [4.597, 8.189, 5.821], [6.177, 4.528, 7.759], [0.676, 4.201, 8.386], [3.988, 2.239, 10.011], [8.748, 3.639, 7.661], [8.982, 10.395, 5.154], [0.546, 5.489, 11.89], [6.794, 5.916, 9.936], [1.889, 9.407, 6.722], [8.011, 6.479, 7.645], [9.748, 2.192, 9.575], [7.66, 0.756, 8.813], [2.153, 4.216, 9.01], [4.516, 2.015, 8.426], [4.966, 3.496, 13.796], [9.978, 0.842, 7.37], [9.97, 1.032, 5.754], [5.452, 10.163, 7.47], [8.366, 7.775, 5.331], [2.48, 2.864, 9.856], [2.732, 6.909, 7.027], [1.308, 9.219, 11.068], [0.962, 0.732, 5.146], [10.046, 1.164, 13.631], [3.883, 0.924, 10.962], [2.729, 8.634, 11.553], [9.45, 2.54, 5.395], [2.49, 1.681, 6.884], [6.191, 7.642, 11.801], [7.912, 9.303, 5.672], [5.578, 8.877, 10.946], [6.478, 9.037, 9.627], [9.066, 6.73, 6.386], [6.835, 6.196, 11.517], [4.341, 6.862, 6.682], [4.889, 5.607, 5.777], [3.564, 0.67, 12.563], [9.337, 5.275, 5.704], [9.734, 3.691, 8.934], [5.792, 10.046, 12.018], [0.046, 7.358, 6.716], [2.36, 5.493, 9.982], [9.321, 4.792, 10.032], [7.828, 9.237, 7.306], [9.444, 9.151, 21.807], [5.275, 5.627, 16.278], [9.164, 3.661, 13.273], [0.057, 0.402, 21.528], [6.776, 7.401, 22.898], [5.624, 2.151, 23.337], [4.185, 2.15, 21.818], [2.816, 9.143, 23.28], [9.684, 9.008, 16.029], [0.372, 5.652, 23.343], [7.712, 2.722, 15.009], [5.625, 5.655, 23.337], [3.941, 9.148, 19.65], [9.119, 2.179, 19.651], [6.777, 3.902, 22.903], [2.815, 5.646, 23.291], [1.207, 7.315, 17.718], [0.058, 3.9, 21.531], [9.442, 2.152, 21.81], [2.62, 7.347, 19.242], [2.779, 0.4, 21.332], [5.305, 3.9, 21.522], [2.816, 2.142, 23.296], [1.053, 3.864, 17.745], [9.443, 5.652, 21.806], [4.129, 2.408, 19.696], [0.373, 2.149, 23.347], [7.721, 0.392, 14.24], [1.402, 9.051, 19.522], [4.196, 7.15, 17.884], [1.014, 3.529, 14.41], [-0.007, 8.931, 18.037], [0.009, 5.62, 18.051], [3.269, 9.725, 17.325], [8.264, 7.168, 15.875], [5.306, 7.398, 21.512], [4.188, 5.648, 21.817], [2.782, 7.388, 21.332], [8.064, 2.155, 23.275], [7.712, 7.419, 19.208], [5.147, 2.166, 16.229], [1.425, 5.62, 19.542], [1.525, 7.397, 22.917], [1.523, 3.896, 22.923], [8.033, 3.901, 21.318], [6.846, 7.769, 17.228], [-0.061, 2.169, 18.099], [8.032, 0.406, 21.318], [6.773, 0.402, 22.901], [9.11, 5.573, 19.67], [2.49, 0.241, 19.093], [8.064, 9.152, 23.268], [2.509, 3.86, 19.253], [9.024, 3.925, 17.604], [5.16, 8.948, 17.78], [2.78, 3.889, 21.339], [0.374, 9.149, 23.344], [4.189, 9.148, 21.809], [6.601, 2.208, 19.496], [1.525, 0.398, 22.919], [7.403, 8.145, 14.418], [0.06, 7.402, 21.523], [7.74, 3.92, 19.183], [5.625, 9.151, 23.331], [8.065, 5.655, 23.27], [1.464, 2.064, 19.505], [8.035, 7.399, 21.316], [9.121, 9.193, 19.574], [9.165, 7.258, 17.841], [5.303, 0.402, 21.516], [7.548, 0.399, 19.273], [3.826, 0.631, 15.901], [10.076, 5.851, 15.944], [6.226, 9.646, 13.949], [3.098, 9.616, 12.776], [5.125, 2.198, 18.17], [2.284, 1.715, 12.756], [8.384, 2.152, 13.312], [1.957, 0.965, 15.209], [4.516, 0.804, 13.875], [6.536, 5.714, 19.033], [10.152, 2.126, 16.028], [0.737, 0.306, 17.785], [4.968, 5.458, 17.929], [8.528, 0.614, 17.535], [9.172, 0.373, 15.634], [7.676, 5.267, 15.367], [9.461, 4.056, 15.344], [6.052, 3.849, 15.422], [5.27, 9.624, 15.766], [6.566, 9.083, 19.381], [5.699, 0.518, 18.097], [7.527, 2.046, 11.994], [3.936, 5.58, 19.71], [3.814, 4.181, 17.702], [6.206, 3.712, 17.711], [3.374, 1.615, 17.67], [1.132, 1.924, 14.059]]}, "run_times": ["melt and quench of 2 cells with the learned potential PET-MAD, 64 runs (170 atoms): 2,926 to 6,431 s each on 4 vCPUs (AMD EPYC, Intel Xeon).", "r²SCAN relaxation, 128 runs (170 atoms): 110 to 1,240 s each on 16 vCPUs (AMD EPYC, Intel Xeon).", "HSE06 single point, 3 runs (170 atoms): 637 to 2,384 s each on 16 vCPUs (AMD EPYC, Intel Xeon)."]}